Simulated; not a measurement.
{"material": "amorphous Zr₀.₆Si₀.₄O₂ on 4H-SiC", "family": "amorphous insulators on GaN and silicon carbide", "design": {"channel": "4H-SiC", "host": "Zr", "guest": "Si", "share": 0.4, "nitrogen": 0}, "what": "one periodic stack of amorphous Zr₀.₆Si₀.₄O₂ and 4H-SiC(0001), with two interfaces", "formula": "Zr20C120H24O78Si133", "method": "Quenched from the melt with the learned potential PET-MAD, and partly relaxed in r²SCAN with the channel's inner planes held. The barriers use this stack's line-up, HSE06 edges for the channel, and dielectric-dependent PBE0 edges for the vibrating glass. The channel is two mirrored halves, whose backs are capped with hydrogen and face each other across a gap.", "check_against_measurements": {"summary": "Barriers for holes were compared with 18 photoemission values from three groups, mostly of simple oxides on GaN. A change of insulator within one group's values was 0.63 eV off, against 1.03 eV for predicting no change, but among the metal oxides alone it was hardly better than predicting no change. Barriers for electrons failed the same check (1.6 eV off, no better than no change), and oxynitrides, the interface's own dipole and the other properties are unchecked.", "properties": {"barrier for holes": {"bar": "missed, with an error in a change of 0.63 eV, where 0.5 was allowed and predicting no change gives 1.03", "least_change_taken_as_resolved": "0.65 eV"}}, "failed": {"barrier for electrons": "an error in a change of 1.63 eV, against a bar of 0.50 and 1.60 for predicting no change"}}, "known_limit": "Against 12 measured cases on GaN and SiC, ten of this method's conduction edges were within about 0.8 eV, as often high as low. MgO's was about 3 eV too low, and that of an oxide of Al and Ti 1.5 eV too high. So a change in the barrier for electrons between insulators was no better than predicting none.", "caveats": ["By our own rule, a cell is partly crystallised if its cations' strongest Bragg peak is over half a perfect crystal's. Glassy ones have 0.15 to 0.4 of it, and some lie between.", "The hybrid's gaps of these glasses can miss those of real films by about 2 eV either way. Silica's is 9.9 eV against a measured 8.9 (Afanas'ev and Stesmans, 2000), and MgO's barriers on GaN are 2.3 eV for holes and 0.1 for electrons, against a measured 1.2 and 2.8 (Supardan and colleagues, 2019)."], "quench_ps": 13.8, "partly_crystallised": false, "strongest_bragg_peak_of_the_cations": 0.25, "barriers_ev": {"electrons": 0.661, "holes": 2.928}, "r2scan_gap_at_one_k_point_ev": 2.824, "largest_force_left_ev_angstrom": 0.09, "structure_from_learned_potential": {"lattice_angstrom": [[9.228, 5.328, 0.0], [-9.228, 5.328, 0.0], [0.0, 0.0, 44.556]], "sites_fractional": [["Si", 0.9999, 0.5016, 0.6144], ["Si", 0.1702, 0.8355, 0.6143], ["Si", 0.9993, 0.0073, 0.6142], ["Si", 0.1675, 0.3358, 0.6154], ["Si", 0.3377, 0.6729, 0.6152], ["Si", 0.3289, 0.1673, 0.6177], ["Si", 0.4987, 0.5036, 0.617], ["Si", 0.6667, 0.8364, 0.615], ["Si", 0.5018, 0.0017, 0.6164], ["Si", 0.6678, 0.3371, 0.6151], ["Si", 0.8385, 0.6778, 0.6167], ["Si", 0.8326, 0.1695, 0.6146], ["C", 0.1676, 0.6669, 0.601], ["C", 0.3359, 0.0044, 0.6021], ["C", 0.1677, 0.1708, 0.6007], ["C", 0.3336, 0.5033, 0.6014], ["C", 0.5011, 0.8369, 0.6005], ["C", 0.4987, 0.3351, 0.6033], ["C", 0.6678, 0.6687, 0.6022], ["C", 0.8317, 0.0031, 0.6006], ["C", 0.6661, 0.1693, 0.601], ["C", 0.8344, 0.5068, 0.6016], ["C", 0.0035, 0.8398, 0.6014], ["C", 0.0008, 0.335, 0.6008], ["Si", 0.1668, 0.6662, 0.5585], ["Si", 0.3341, 0.0013, 0.5592], ["Si", 0.1672, 0.1675, 0.5587], ["Si", 0.3334, 0.5005, 0.5589], ["Si", 0.5001, 0.834, 0.5586], ["Si", 0.4993, 0.3334, 0.5596], ["Si", 0.6667, 0.6665, 0.5593], ["Si", 0.8327, 0.0007, 0.5584], ["Si", 0.6662, 0.1667, 0.5587], ["Si", 0.8333, 0.5016, 0.5589], ["Si", 0.0005, 0.8343, 0.5588], ["Si", 0.0003, 0.3334, 0.5585], ["C", 0.1667, 0.5, 0.5445], ["C", 0.3333, 0.8333, 0.5445], ["C", 0.1667, 1.0, 0.5445], ["C", 0.3333, 0.3333, 0.5445], ["C", 0.5, 0.6667, 0.5445], ["C", 0.5, 0.1667, 0.5445], ["C", 0.6667, 0.5, 0.5445], ["C", 0.8333, 0.8333, 0.5445], ["C", 0.6667, 1.0, 0.5445], ["C", 0.8333, 0.3333, 0.5445], ["C", 0.0, 0.6667, 0.5445], ["C", 0.0, 0.1667, 0.5445], ["Si", 0.1667, 0.5, 0.502], ["Si", 0.3333, 0.8333, 0.502], ["Si", 0.1667, 1.0, 0.502], ["Si", 0.3333, 0.3333, 0.502], ["Si", 0.5, 0.6667, 0.502], ["Si", 0.5, 0.1667, 0.502], ["Si", 0.6667, 0.5, 0.502], ["Si", 0.8333, 0.8333, 0.502], ["Si", 0.6667, 1.0, 0.502], ["Si", 0.8333, 0.3333, 0.502], ["Si", 0.0, 0.6667, 0.502], ["Si", 0.0, 0.1667, 0.502], ["C", 0.1667, 0.6667, 0.4879], ["C", 0.3333, 0.0, 0.4879], ["C", 0.1667, 0.1667, 0.4879], ["C", 0.3333, 0.5, 0.4879], ["C", 0.5, 0.8333, 0.4879], ["C", 0.5, 0.3333, 0.4879], ["C", 0.6667, 0.6667, 0.4879], ["C", 0.8333, 0.0, 0.4879], ["C", 0.6667, 0.1667, 0.4879], ["C", 0.8333, 0.5, 0.4879], ["C", 0.0, 0.8333, 0.4879], ["C", 0.0, 0.3333, 0.4879], ["Si", 0.1667, 0.6667, 0.4455], ["Si", 0.3333, 0.0, 0.4455], ["Si", 0.1667, 0.1667, 0.4455], ["Si", 0.3333, 0.5, 0.4455], ["Si", 0.5, 0.8333, 0.4455], ["Si", 0.5, 0.3333, 0.4455], ["Si", 0.6667, 0.6667, 0.4455], ["Si", 0.8333, 0.0, 0.4455], ["Si", 0.6667, 0.1667, 0.4455], ["Si", 0.8333, 0.5, 0.4455], ["Si", 0.0, 0.8333, 0.4455], ["Si", 0.0, 0.3333, 0.4455], ["C", 1.0, 0.5, 0.4315], ["C", 0.1667, 0.8333, 0.4315], ["C", 0.0, 0.0, 0.4315], ["C", 0.1667, 0.3333, 0.4315], ["C", 0.3333, 0.6667, 0.4315], ["C", 0.3333, 0.1667, 0.4315], ["C", 0.5, 0.5, 0.4315], ["C", 0.6667, 0.8333, 0.4315], ["C", 0.5, 1.0, 0.4315], ["C", 0.6667, 0.3333, 0.4315], ["C", 0.8333, 0.6667, 0.4315], ["C", 0.8333, 0.1667, 0.4315], ["Si", 1.0, 0.5, 0.389], ["Si", 0.1667, 0.8333, 0.389], ["Si", 0.0, 0.0, 0.389], ["Si", 0.1667, 0.3333, 0.389], ["Si", 0.3333, 0.6667, 0.389], ["Si", 0.3333, 0.1667, 0.389], ["Si", 0.5, 0.5, 0.389], ["Si", 0.6667, 0.8333, 0.389], ["Si", 0.5, 1.0, 0.389], ["Si", 0.6667, 0.3333, 0.389], ["Si", 0.8333, 0.6667, 0.389], ["Si", 0.8333, 0.1667, 0.389], ["C", 0.1667, 0.6667, 0.3749], ["C", 0.3333, 0.0, 0.3749], ["C", 0.1667, 0.1667, 0.3749], ["C", 0.3333, 0.5, 0.3749], ["C", 0.5, 0.8333, 0.3749], ["C", 0.5, 0.3333, 0.3749], ["C", 0.6667, 0.6667, 0.3749], ["C", 0.8333, 0.0, 0.3749], ["C", 0.6667, 0.1667, 0.3749], ["C", 0.8333, 0.5, 0.3749], ["C", 0.0, 0.8333, 0.3749], ["C", 0.0, 0.3333, 0.3749], ["H", 0.1667, 0.6667, 0.3508], ["H", 0.3333, 0.0, 0.3508], ["H", 0.1667, 0.1667, 0.3508], ["H", 0.3333, 0.5, 0.3508], ["H", 0.5, 0.8333, 0.3508], ["H", 0.5, 0.3333, 0.3508], ["H", 0.6667, 0.6667, 0.3508], ["H", 0.8333, 0.0, 0.3508], ["H", 0.6667, 0.1667, 0.3508], ["H", 0.8333, 0.5, 0.3508], ["H", 0.0, 0.8333, 0.3508], ["H", 0.0, 0.3333, 0.3508], ["Si", 0.0004, 0.506, 0.9998], ["Si", 0.1658, 0.8335, 0.0008], ["Si", 0.9968, 0.0022, 0.9983], ["Si", 0.1667, 0.3337, 0.0011], ["Si", 0.3277, 0.6613, 0.9991], ["Si", 0.3346, 0.168, 0.999], ["Si", 0.5043, 0.5023, 0.0011], ["Si", 0.6641, 0.8374, 0.9993], ["Si", 0.4979, 0.0005, 0.0001], ["Si", 0.6692, 0.3367, 0.0], ["Si", 0.8368, 0.6724, 0.9996], ["Si", 0.8336, 0.1694, 0.9986], ["C", 0.1677, 0.6674, 0.0147], ["C", 0.3328, 0.0017, 0.014], ["C", 0.1655, 0.1664, 0.0131], ["C", 0.3343, 0.4998, 0.0141], ["C", 0.4951, 0.8304, 0.0131], ["C", 0.5011, 0.334, 0.0141], ["C", 0.6693, 0.6718, 0.0136], ["C", 0.8318, 0.0026, 0.0136], ["C", 0.6673, 0.1682, 0.0136], ["C", 0.8338, 0.5043, 0.0141], ["C", 0.0003, 0.8382, 0.014], ["C", 0.9998, 0.3361, 0.0133], ["Si", 0.1672, 0.6668, 0.0566], ["Si", 0.3333, 0.0004, 0.0563], ["Si", 0.1661, 0.166, 0.0561], ["Si", 0.3334, 0.5001, 0.0566], ["Si", 0.4987, 0.8324, 0.0561], ["Si", 0.5002, 0.3331, 0.0564], ["Si", 0.6677, 0.668, 0.0563], ["Si", 0.8331, 0.0005, 0.0561], ["Si", 0.6671, 0.167, 0.0561], ["Si", 0.8335, 0.501, 0.0564], ["Si", 0.9998, 0.8344, 0.0563], ["Si", 0.9995, 0.3336, 0.0562], ["C", 0.1667, 0.5, 0.0705], ["C", 0.3333, 0.8333, 0.0705], ["C", 0.1667, 1.0, 0.0705], ["C", 0.3333, 0.3333, 0.0705], ["C", 0.5, 0.6667, 0.0705], ["C", 0.5, 0.1667, 0.0705], ["C", 0.6667, 0.5, 0.0705], ["C", 0.8333, 0.8333, 0.0705], ["C", 0.6667, 1.0, 0.0705], ["C", 0.8333, 0.3333, 0.0705], ["C", 0.0, 0.6667, 0.0705], ["C", 0.0, 0.1667, 0.0705], ["Si", 0.1667, 0.5, 0.113], ["Si", 0.3333, 0.8333, 0.113], ["Si", 0.1667, 1.0, 0.113], ["Si", 0.3333, 0.3333, 0.113], ["Si", 0.5, 0.6667, 0.113], ["Si", 0.5, 0.1667, 0.113], ["Si", 0.6667, 0.5, 0.113], ["Si", 0.8333, 0.8333, 0.113], ["Si", 0.6667, 1.0, 0.113], ["Si", 0.8333, 0.3333, 0.113], ["Si", 0.0, 0.6667, 0.113], ["Si", 0.0, 0.1667, 0.113], ["C", 0.1667, 0.6667, 0.1272], ["C", 0.3333, 0.0, 0.1272], ["C", 0.1667, 0.1667, 0.1272], ["C", 0.3333, 0.5, 0.1272], ["C", 0.5, 0.8333, 0.1272], ["C", 0.5, 0.3333, 0.1272], ["C", 0.6667, 0.6667, 0.1272], ["C", 0.8333, 0.0, 0.1272], ["C", 0.6667, 0.1667, 0.1272], ["C", 0.8333, 0.5, 0.1272], ["C", 0.0, 0.8333, 0.1272], ["C", 0.0, 0.3333, 0.1272], ["Si", 0.1667, 0.6667, 0.1695], ["Si", 0.3333, 0.0, 0.1695], ["Si", 0.1667, 0.1667, 0.1695], ["Si", 0.3333, 0.5, 0.1695], ["Si", 0.5, 0.8333, 0.1695], ["Si", 0.5, 0.3333, 0.1695], ["Si", 0.6667, 0.6667, 0.1695], ["Si", 0.8333, 0.0, 0.1695], ["Si", 0.6667, 0.1667, 0.1695], ["Si", 0.8333, 0.5, 0.1695], ["Si", 0.0, 0.8333, 0.1695], ["Si", 0.0, 0.3333, 0.1695], ["C", 1.0, 0.5, 0.1835], ["C", 0.1667, 0.8333, 0.1835], ["C", 0.0, 0.0, 0.1835], ["C", 0.1667, 0.3333, 0.1835], ["C", 0.3333, 0.6667, 0.1835], ["C", 0.3333, 0.1667, 0.1835], ["C", 0.5, 0.5, 0.1835], ["C", 0.6667, 0.8333, 0.1835], ["C", 0.5, 1.0, 0.1835], ["C", 0.6667, 0.3333, 0.1835], ["C", 0.8333, 0.6667, 0.1835], ["C", 0.8333, 0.1667, 0.1835], ["Si", 1.0, 0.5, 0.226], ["Si", 0.1667, 0.8333, 0.226], ["Si", 0.0, 0.0, 0.226], ["Si", 0.1667, 0.3333, 0.226], ["Si", 0.3333, 0.6667, 0.226], ["Si", 0.3333, 0.1667, 0.226], ["Si", 0.5, 0.5, 0.226], ["Si", 0.6667, 0.8333, 0.226], ["Si", 0.5, 1.0, 0.226], ["Si", 0.6667, 0.3333, 0.226], ["Si", 0.8333, 0.6667, 0.226], ["Si", 0.8333, 0.1667, 0.226], ["C", 0.1667, 0.6667, 0.2402], ["C", 0.3333, 0.0, 0.2402], ["C", 0.1667, 0.1667, 0.2402], ["C", 0.3333, 0.5, 0.2402], ["C", 0.5, 0.8333, 0.2402], ["C", 0.5, 0.3333, 0.2402], ["C", 0.6667, 0.6667, 0.2402], ["C", 0.8333, 0.0, 0.2402], ["C", 0.6667, 0.1667, 0.2402], ["C", 0.8333, 0.5, 0.2402], ["C", 0.0, 0.8333, 0.2402], ["C", 0.0, 0.3333, 0.2402], ["H", 0.1667, 0.6667, 0.2642], ["H", 0.3333, 0.0, 0.2642], ["H", 0.1667, 0.1667, 0.2642], ["H", 0.3333, 0.5, 0.2642], ["H", 0.5, 0.8333, 0.2642], ["H", 0.5, 0.3333, 0.2642], ["H", 0.6667, 0.6667, 0.2642], ["H", 0.8333, 0.0, 0.2642], ["H", 0.6667, 0.1667, 0.2642], ["H", 0.8333, 0.5, 0.2642], ["H", 0.0, 0.8333, 0.2642], ["H", 0.0, 0.3333, 0.2642], ["O", 0.8365, 0.3376, 0.7005], ["Zr", 0.3175, 0.1495, 0.9181], ["O", 0.7513, 0.6784, 0.7641], ["Zr", 0.3376, 0.5191, 0.6804], ["O", 0.4193, 0.4692, 0.8086], ["Zr", 0.5549, 0.874, 0.6826], ["O", 0.8335, 0.4778, 0.7576], ["O", 0.3179, 0.1152, 0.751], ["O", 0.9443, 0.8008, 0.9026], ["O", 0.5817, 0.4172, 0.8561], ["O", 0.1534, 0.7155, 0.7483], ["O", 0.1876, 0.5924, 0.7031], ["Zr", 0.8176, 0.8889, 0.7462], ["O", 0.1401, 0.4853, 0.8411], ["O", 0.3032, 0.1605, 0.6541], ["O", 0.9736, 0.9894, 0.8601], ["Zr", 0.4901, 0.8651, 0.812], ["Zr", 0.1358, 0.1427, 0.6806], ["O", 0.5416, 0.37, 0.9188], ["O", 0.6666, 0.8427, 0.6513], ["O", 0.3063, 0.6272, 0.9616], ["O", 0.1623, 0.2331, 0.7698], ["O", 0.98, 0.0042, 0.9611], ["O", 0.2256, 0.94, 0.916], ["O", 0.4696, 0.6816, 0.7089], ["O", 0.185, 0.0206, 0.8018], ["O", 0.0968, 0.4216, 0.9189], ["O", 0.5421, 0.7406, 0.8345], ["Si", 0.7462, 0.521, 0.845], ["O", 0.2471, 0.4834, 0.7556], ["O", 0.4815, 0.506, 0.6535], ["O", 0.8012, 0.8857, 0.801], ["O", 0.9662, 0.6608, 0.7002], ["O", 0.0214, 0.9527, 0.7546], ["Si", 0.1322, 0.306, 0.738], ["O", 0.2546, 0.3468, 0.71], ["O", 0.6547, 0.1983, 0.9147], ["O", 0.1681, 0.3381, 0.9634], ["O", 0.4693, 0.8918, 0.8998], ["O", 0.3424, 0.879, 0.8369], ["Si", 0.9209, 0.7771, 0.6861], ["O", 0.8487, 0.6896, 0.9621], ["O", 0.8566, 0.7087, 0.6533], ["O", 0.6786, 0.0479, 0.8161], ["O", 0.15, 0.8148, 0.9651], ["O", 0.9798, 0.4796, 0.6513], ["Zr", 0.2013, 0.802, 0.6926], ["O", 0.8055, 0.6944, 0.8519], ["Zr", 0.4021, 0.2561, 0.8374], ["Zr", 0.7755, 0.1784, 0.7342], ["Zr", 0.8121, 0.8294, 0.9336], ["O", 0.6628, 0.8473, 0.9623], ["O", 0.3867, 0.9382, 0.7784], ["Zr", 0.9906, 0.1889, 0.9276], ["O", 0.0954, 0.8278, 0.8513], ["O", 0.5002, 0.9983, 0.9639], ["O", 0.3611, 0.4782, 0.9192], ["Si", 0.9569, 0.8305, 0.8659], ["O", 0.7047, 0.9874, 0.7154], ["O", 0.2807, 0.6692, 0.7958], ["O", 0.3923, 0.8775, 0.712], ["O", 0.0028, 0.5248, 0.9637], ["Si", 0.8183, 0.0455, 0.8035], ["O", 0.1505, 0.1692, 0.9115], ["O", 0.8299, 0.0808, 0.7675], ["O", 0.8392, 0.1718, 0.9615], ["O", 0.2078, 0.2558, 0.8434], ["O", 0.4756, 0.2028, 0.8011], ["Zr", 0.178, 0.8256, 0.8054], ["O", 0.7114, 0.5205, 0.808], ["Si", 0.8342, 0.3371, 0.6643], ["O", 0.3386, 0.1722, 0.9627], ["O", 0.598, 0.1652, 0.7511], ["Si", 0.8261, 0.5916, 0.7793], ["Si", 0.5215, 0.5102, 0.9288], ["O", 0.8612, 0.4712, 0.8524], ["Zr", 0.3451, 0.7053, 0.7458], ["O", 0.1711, 0.3347, 0.6529], ["Si", 0.2392, 0.4823, 0.9406], ["Zr", 0.2313, 0.4542, 0.8034], ["Zr", 0.9993, 0.5297, 0.7287], ["Si", 0.0358, 0.1605, 0.8525], ["O", 0.8322, 0.1915, 0.6516], ["O", 0.0162, 0.1514, 0.7179], ["O", 0.9804, 0.2367, 0.8777], ["Zr", 0.6168, 0.6683, 0.8036], ["O", 0.8078, 0.0022, 0.914], ["O", 0.6915, 0.339, 0.6519], ["O", 0.8118, 0.8021, 0.7064], ["O", 0.9911, 0.0259, 0.6503], ["O", 0.9629, 0.1676, 0.8203], ["O", 0.367, 0.1216, 0.8719], ["Si", 0.4503, 0.112, 0.77], ["Zr", 0.0224, 0.6774, 0.9338], ["O", 0.1799, 0.8188, 0.6502], ["O", 0.5081, 0.9917, 0.653], ["Zr", 0.0185, 0.4586, 0.8751], ["O", 0.8408, 0.4842, 0.9147], ["O", 0.1333, 0.6641, 0.8956], ["Zr", 0.2917, 0.8747, 0.8814], ["O", 0.6442, 0.6571, 0.9151], ["O", 0.0869, 0.9225, 0.6923], ["O", 0.9763, 0.6904, 0.7963], ["O", 0.6801, 0.3472, 0.9638], ["Si", 0.1686, 0.0801, 0.7691], ["O", 0.3517, 0.6831, 0.6524], ["Zr", 0.6189, 0.0042, 0.9296], ["O", 0.9952, 0.3422, 0.7448], ["O", 0.5147, 0.5094, 0.9649], ["O", 0.5422, 0.7682, 0.7728], ["Si", 0.6907, 0.3542, 0.9275]]}, "structure_after_r2scan": {"lattice_angstrom": [[9.228, 5.328, 0.0], [-9.228, 5.328, 0.0], [0.0, 0.0, 44.556]], "sites_fractional": [["Si", 0.9978, 0.4967, 0.6143], ["Si", 0.1697, 0.831, 0.6141], ["Si", 0.9985, 0.0021, 0.6142], ["Si", 0.1661, 0.3302, 0.6151], ["Si", 0.336, 0.6679, 0.6149], ["Si", 0.3296, 0.1624, 0.6166], ["Si", 0.4986, 0.4993, 0.6162], ["Si", 0.6667, 0.8315, 0.6144], ["Si", 0.5017, 0.9971, 0.6162], ["Si", 0.6663, 0.3329, 0.6145], ["Si", 0.8377, 0.6724, 0.6165], ["Si", 0.8319, 0.1665, 0.6143], ["C", 0.166, 0.6624, 0.601], ["C", 0.3356, 0.9998, 0.6018], ["C", 0.167, 0.1659, 0.6006], ["C", 0.3326, 0.4992, 0.6013], ["C", 0.5005, 0.8324, 0.6004], ["C", 0.498, 0.3313, 0.6027], ["C", 0.6679, 0.6647, 0.6019], ["C", 0.8317, 0.0, 0.6007], ["C", 0.6652, 0.1656, 0.6007], ["C", 0.8334, 0.5029, 0.6014], ["C", 0.0027, 0.8355, 0.6015], ["C", 0.0005, 0.3317, 0.6007], ["Si", 0.1664, 0.6653, 0.5585], ["Si", 0.3342, 0.0004, 0.559], ["Si", 0.1669, 0.1666, 0.5585], ["Si", 0.333, 0.4999, 0.5588], ["Si", 0.4999, 0.8332, 0.5585], ["Si", 0.4993, 0.3327, 0.5593], ["Si", 0.6668, 0.6658, 0.559], ["Si", 0.8328, 0.0003, 0.5584], ["Si", 0.6658, 0.1659, 0.5586], ["Si", 0.8332, 0.5011, 0.5588], ["Si", 0.0004, 0.8337, 0.5588], ["Si", 0.0004, 0.333, 0.5585], ["C", 0.1667, 0.5, 0.5445], ["C", 0.3333, 0.8333, 0.5445], ["C", 0.1667, 1.0, 0.5445], ["C", 0.3333, 0.3333, 0.5445], ["C", 0.5, 0.6667, 0.5445], ["C", 0.5, 0.1667, 0.5445], ["C", 0.6667, 0.5, 0.5445], ["C", 0.8333, 0.8333, 0.5445], ["C", 0.6667, 1.0, 0.5445], ["C", 0.8333, 0.3333, 0.5445], ["C", 0.0, 0.6667, 0.5445], ["C", 0.0, 0.1667, 0.5445], ["Si", 0.1667, 0.5, 0.502], ["Si", 0.3333, 0.8333, 0.502], ["Si", 0.1667, 1.0, 0.502], ["Si", 0.3333, 0.3333, 0.502], ["Si", 0.5, 0.6667, 0.502], ["Si", 0.5, 0.1667, 0.502], ["Si", 0.6667, 0.5, 0.502], ["Si", 0.8333, 0.8333, 0.502], ["Si", 0.6667, 1.0, 0.502], ["Si", 0.8333, 0.3333, 0.502], ["Si", 0.0, 0.6667, 0.502], ["Si", 0.0, 0.1667, 0.502], ["C", 0.1667, 0.6667, 0.4879], ["C", 0.3333, 0.0, 0.4879], ["C", 0.1667, 0.1667, 0.4879], ["C", 0.3333, 0.5, 0.4879], ["C", 0.5, 0.8333, 0.4879], ["C", 0.5, 0.3333, 0.4879], ["C", 0.6667, 0.6667, 0.4879], ["C", 0.8333, 0.0, 0.4879], ["C", 0.6667, 0.1667, 0.4879], ["C", 0.8333, 0.5, 0.4879], ["C", 0.0, 0.8333, 0.4879], ["C", 0.0, 0.3333, 0.4879], ["Si", 0.1667, 0.6667, 0.4455], ["Si", 0.3333, 0.0, 0.4455], ["Si", 0.1667, 0.1667, 0.4455], ["Si", 0.3333, 0.5, 0.4455], ["Si", 0.5, 0.8333, 0.4455], ["Si", 0.5, 0.3333, 0.4455], ["Si", 0.6667, 0.6667, 0.4455], ["Si", 0.8333, 0.0, 0.4455], ["Si", 0.6667, 0.1667, 0.4455], ["Si", 0.8333, 0.5, 0.4455], ["Si", 0.0, 0.8333, 0.4455], ["Si", 0.0, 0.3333, 0.4455], ["C", 1.0, 0.5, 0.4315], ["C", 0.1667, 0.8333, 0.4315], ["C", 0.0, 0.0, 0.4315], ["C", 0.1667, 0.3333, 0.4315], ["C", 0.3333, 0.6667, 0.4315], ["C", 0.3333, 0.1667, 0.4315], ["C", 0.5, 0.5, 0.4315], ["C", 0.6667, 0.8333, 0.4315], ["C", 0.5, 1.0, 0.4315], ["C", 0.6667, 0.3333, 0.4315], ["C", 0.8333, 0.6667, 0.4315], ["C", 0.8333, 0.1667, 0.4315], ["Si", 1.0, 0.5, 0.389], ["Si", 0.1667, 0.8333, 0.389], ["Si", 0.0, 0.0, 0.389], ["Si", 0.1667, 0.3333, 0.389], ["Si", 0.3333, 0.6667, 0.389], ["Si", 0.3333, 0.1667, 0.389], ["Si", 0.5, 0.5, 0.389], ["Si", 0.6667, 0.8333, 0.389], ["Si", 0.5, 1.0, 0.389], ["Si", 0.6667, 0.3333, 0.389], ["Si", 0.8333, 0.6667, 0.389], ["Si", 0.8333, 0.1667, 0.389], ["C", 0.1667, 0.6667, 0.3749], ["C", 0.3333, 0.0, 0.3749], ["C", 0.1667, 0.1667, 0.3749], ["C", 0.3333, 0.5, 0.3749], ["C", 0.5, 0.8333, 0.3749], ["C", 0.5, 0.3333, 0.3749], ["C", 0.6667, 0.6667, 0.3749], ["C", 0.8333, 0.0, 0.3749], ["C", 0.6667, 0.1667, 0.3749], ["C", 0.8333, 0.5, 0.3749], ["C", 0.0, 0.8333, 0.3749], ["C", 0.0, 0.3333, 0.3749], ["H", 0.1667, 0.6667, 0.3508], ["H", 0.3333, 0.0, 0.3508], ["H", 0.1667, 0.1667, 0.3508], ["H", 0.3333, 0.5, 0.3508], ["H", 0.5, 0.8333, 0.3508], ["H", 0.5, 0.3333, 0.3508], ["H", 0.6667, 0.6667, 0.3508], ["H", 0.8333, 0.0, 0.3508], ["H", 0.6667, 0.1667, 0.3508], ["H", 0.8333, 0.5, 0.3508], ["H", 0.0, 0.8333, 0.3508], ["H", 0.0, 0.3333, 0.3508], ["Si", 0.9997, 0.5034, 0.0002], ["Si", 0.1646, 0.8314, 0.0009], ["Si", 0.9968, 0.001, 0.9988], ["Si", 0.1667, 0.3325, 0.0015], ["Si", 0.3271, 0.6599, 0.9993], ["Si", 0.3339, 0.1666, 0.9994], ["Si", 0.5032, 0.5007, 0.0012], ["Si", 0.6636, 0.8356, 0.9998], ["Si", 0.4973, 0.9993, 0.0002], ["Si", 0.6681, 0.3353, 0.0003], ["Si", 0.8362, 0.6704, 0.0001], ["Si", 0.833, 0.1678, 0.9987], ["C", 0.1672, 0.6659, 0.0148], ["C", 0.332, 0.9999, 0.0139], ["C", 0.1653, 0.1655, 0.0134], ["C", 0.3342, 0.4988, 0.0142], ["C", 0.4947, 0.8295, 0.0132], ["C", 0.5005, 0.3331, 0.0141], ["C", 0.6684, 0.67, 0.0137], ["C", 0.8314, 0.0012, 0.0138], ["C", 0.6667, 0.1672, 0.0135], ["C", 0.8332, 0.5024, 0.0142], ["C", 0.9999, 0.8367, 0.0141], ["C", 0.9996, 0.3344, 0.0134], ["Si", 0.1671, 0.6665, 0.0566], ["Si", 0.3331, 1.0, 0.0563], ["Si", 0.1661, 0.1658, 0.0562], ["Si", 0.3334, 0.4999, 0.0567], ["Si", 0.4985, 0.8321, 0.0561], ["Si", 0.5, 0.3329, 0.0565], ["Si", 0.6675, 0.6677, 0.0564], ["Si", 0.833, 0.0002, 0.0561], ["Si", 0.6669, 0.1667, 0.0561], ["Si", 0.8334, 0.5007, 0.0565], ["Si", 0.9998, 0.8342, 0.0564], ["Si", 0.9994, 0.3333, 0.0562], ["C", 0.1667, 0.5, 0.0705], ["C", 0.3333, 0.8333, 0.0705], ["C", 0.1667, 1.0, 0.0705], ["C", 0.3333, 0.3333, 0.0705], ["C", 0.5, 0.6667, 0.0705], ["C", 0.5, 0.1667, 0.0705], ["C", 0.6667, 0.5, 0.0705], ["C", 0.8333, 0.8333, 0.0705], ["C", 0.6667, 1.0, 0.0705], ["C", 0.8333, 0.3333, 0.0705], ["C", 0.0, 0.6667, 0.0705], ["C", 0.0, 0.1667, 0.0705], ["Si", 0.1667, 0.5, 0.113], ["Si", 0.3333, 0.8333, 0.113], ["Si", 0.1667, 1.0, 0.113], ["Si", 0.3333, 0.3333, 0.113], ["Si", 0.5, 0.6667, 0.113], ["Si", 0.5, 0.1667, 0.113], ["Si", 0.6667, 0.5, 0.113], ["Si", 0.8333, 0.8333, 0.113], ["Si", 0.6667, 1.0, 0.113], ["Si", 0.8333, 0.3333, 0.113], ["Si", 0.0, 0.6667, 0.113], ["Si", 0.0, 0.1667, 0.113], ["C", 0.1667, 0.6667, 0.1272], ["C", 0.3333, 0.0, 0.1272], ["C", 0.1667, 0.1667, 0.1272], ["C", 0.3333, 0.5, 0.1272], ["C", 0.5, 0.8333, 0.1272], ["C", 0.5, 0.3333, 0.1272], ["C", 0.6667, 0.6667, 0.1272], ["C", 0.8333, 0.0, 0.1272], ["C", 0.6667, 0.1667, 0.1272], ["C", 0.8333, 0.5, 0.1272], ["C", 0.0, 0.8333, 0.1272], ["C", 0.0, 0.3333, 0.1272], ["Si", 0.1667, 0.6667, 0.1695], ["Si", 0.3333, 0.0, 0.1695], ["Si", 0.1667, 0.1667, 0.1695], ["Si", 0.3333, 0.5, 0.1695], ["Si", 0.5, 0.8333, 0.1695], ["Si", 0.5, 0.3333, 0.1695], ["Si", 0.6667, 0.6667, 0.1695], ["Si", 0.8333, 0.0, 0.1695], ["Si", 0.6667, 0.1667, 0.1695], ["Si", 0.8333, 0.5, 0.1695], ["Si", 0.0, 0.8333, 0.1695], ["Si", 0.0, 0.3333, 0.1695], ["C", 1.0, 0.5, 0.1835], ["C", 0.1667, 0.8333, 0.1835], ["C", 0.0, 0.0, 0.1835], ["C", 0.1667, 0.3333, 0.1835], ["C", 0.3333, 0.6667, 0.1835], ["C", 0.3333, 0.1667, 0.1835], ["C", 0.5, 0.5, 0.1835], ["C", 0.6667, 0.8333, 0.1835], ["C", 0.5, 1.0, 0.1835], ["C", 0.6667, 0.3333, 0.1835], ["C", 0.8333, 0.6667, 0.1835], ["C", 0.8333, 0.1667, 0.1835], ["Si", 1.0, 0.5, 0.226], ["Si", 0.1667, 0.8333, 0.226], ["Si", 0.0, 0.0, 0.226], ["Si", 0.1667, 0.3333, 0.226], ["Si", 0.3333, 0.6667, 0.226], ["Si", 0.3333, 0.1667, 0.226], ["Si", 0.5, 0.5, 0.226], ["Si", 0.6667, 0.8333, 0.226], ["Si", 0.5, 1.0, 0.226], ["Si", 0.6667, 0.3333, 0.226], ["Si", 0.8333, 0.6667, 0.226], ["Si", 0.8333, 0.1667, 0.226], ["C", 0.1667, 0.6667, 0.2402], ["C", 0.3333, 0.0, 0.2402], ["C", 0.1667, 0.1667, 0.2402], ["C", 0.3333, 0.5, 0.2402], ["C", 0.5, 0.8333, 0.2402], ["C", 0.5, 0.3333, 0.2402], ["C", 0.6667, 0.6667, 0.2402], ["C", 0.8333, 0.0, 0.2402], ["C", 0.6667, 0.1667, 0.2402], ["C", 0.8333, 0.5, 0.2402], ["C", 0.0, 0.8333, 0.2402], ["C", 0.0, 0.3333, 0.2402], ["H", 0.1667, 0.6667, 0.2642], ["H", 0.3333, 0.0, 0.2642], ["H", 0.1667, 0.1667, 0.2642], ["H", 0.3333, 0.5, 0.2642], ["H", 0.5, 0.8333, 0.2642], ["H", 0.5, 0.3333, 0.2642], ["H", 0.6667, 0.6667, 0.2642], ["H", 0.8333, 0.0, 0.2642], ["H", 0.6667, 0.1667, 0.2642], ["H", 0.8333, 0.5, 0.2642], ["H", 0.0, 0.8333, 0.2642], ["H", 0.0, 0.3333, 0.2642], ["O", 0.8223, 0.3262, 0.7004], ["Zr", 0.3232, 0.1439, 0.9189], ["O", 0.7919, 0.6743, 0.764], ["Zr", 0.3333, 0.5022, 0.6789], ["O", 0.4269, 0.4501, 0.8058], ["Zr", 0.5542, 0.8614, 0.6812], ["O", 0.8582, 0.4594, 0.7613], ["O", 0.3506, 0.1381, 0.7568], ["O", 0.9505, 0.8021, 0.9045], ["O", 0.587, 0.4138, 0.8564], ["O", 0.1581, 0.6928, 0.7445], ["O", 0.1853, 0.5665, 0.7006], ["Zr", 0.881, 0.9002, 0.7474], ["O", 0.1455, 0.4754, 0.8404], ["O", 0.308, 0.1514, 0.6534], ["O", 0.9712, 0.9831, 0.8606], ["Zr", 0.4805, 0.8291, 0.8115], ["Zr", 0.1447, 0.1224, 0.6798], ["O", 0.54, 0.3678, 0.919], ["O", 0.6673, 0.8311, 0.6507], ["O", 0.3052, 0.6247, 0.9617], ["O", 0.1633, 0.2223, 0.7724], ["O", 0.9814, 0.0033, 0.9616], ["O", 0.2357, 0.9359, 0.9172], ["O", 0.4685, 0.662, 0.7076], ["O", 0.2218, 0.0556, 0.8091], ["O", 0.0973, 0.4151, 0.919], ["O", 0.5618, 0.7222, 0.8312], ["Si", 0.753, 0.514, 0.8462], ["O", 0.2394, 0.457, 0.7542], ["O", 0.4822, 0.498, 0.6527], ["O", 0.8149, 0.8739, 0.7978], ["O", 0.9635, 0.6401, 0.6998], ["O", 0.0709, 0.933, 0.7637], ["Si", 0.1368, 0.282, 0.7379], ["O", 0.247, 0.3221, 0.7083], ["O", 0.6517, 0.1956, 0.9151], ["O", 0.1695, 0.3354, 0.9636], ["O", 0.4798, 0.8883, 0.9006], ["O", 0.3319, 0.8362, 0.8385], ["Si", 0.9215, 0.7599, 0.6865], ["O", 0.8483, 0.6862, 0.9626], ["O", 0.855, 0.6978, 0.6535], ["O", 0.6687, 0.0174, 0.8122], ["O", 0.1474, 0.8101, 0.9651], ["O", 0.9739, 0.4722, 0.6514], ["Zr", 0.2011, 0.7759, 0.6914], ["O", 0.819, 0.6871, 0.8538], ["Zr", 0.4055, 0.2473, 0.8384], ["Zr", 0.7701, 0.1619, 0.7333], ["Zr", 0.8115, 0.8247, 0.9346], ["O", 0.6628, 0.8446, 0.9626], ["O", 0.3815, 0.9338, 0.7832], ["Zr", 0.9955, 0.1823, 0.9284], ["O", 0.1059, 0.8384, 0.8539], ["O", 0.5001, 0.9966, 0.9639], ["O", 0.3613, 0.4788, 0.9191], ["Si", 0.9606, 0.8285, 0.8681], ["O", 0.7101, 0.9927, 0.7097], ["O", 0.2933, 0.6437, 0.7934], ["O", 0.3907, 0.856, 0.7114], ["O", 0.0023, 0.518, 0.9639], ["Si", 0.8162, 0.0271, 0.8015], ["O", 0.155, 0.1624, 0.9119], ["O", 0.8381, 0.0656, 0.7653], ["O", 0.8379, 0.1674, 0.9615], ["O", 0.2066, 0.2528, 0.8432], ["O", 0.5078, 0.2009, 0.8065], ["Zr", 0.1833, 0.8431, 0.8104], ["O", 0.7296, 0.5169, 0.8087], ["Si", 0.8268, 0.3296, 0.6642], ["O", 0.3374, 0.1697, 0.9631], ["O", 0.6042, 0.1494, 0.7543], ["Si", 0.8529, 0.5809, 0.7815], ["Si", 0.5206, 0.5084, 0.929], ["O", 0.8644, 0.4587, 0.8534], ["Zr", 0.3451, 0.6789, 0.7439], ["O", 0.1703, 0.3231, 0.6524], ["Si", 0.2389, 0.4796, 0.941], ["Zr", 0.2361, 0.4344, 0.8035], ["Zr", 0.0005, 0.5068, 0.7272], ["Si", 0.0343, 0.1536, 0.8522], ["O", 0.8299, 0.1874, 0.6513], ["O", 0.0385, 0.102, 0.7239], ["O", 0.9825, 0.2303, 0.8777], ["Zr", 0.6237, 0.6505, 0.7979], ["O", 0.8118, 0.9988, 0.9146], ["O", 0.6858, 0.3331, 0.6514], ["O", 0.8224, 0.7931, 0.7084], ["O", 0.993, 0.0159, 0.6507], ["O", 0.9542, 0.1509, 0.8201], ["O", 0.3727, 0.1117, 0.8723], ["Si", 0.4687, 0.1098, 0.7755], ["Zr", 0.0215, 0.6693, 0.9344], ["O", 0.1813, 0.8131, 0.6498], ["O", 0.5085, 0.983, 0.6527], ["Zr", 0.0275, 0.4526, 0.8745], ["O", 0.8369, 0.4837, 0.9153], ["O", 0.136, 0.6586, 0.896], ["Zr", 0.3011, 0.8683, 0.8832], ["O", 0.6452, 0.6548, 0.9152], ["O", 0.0891, 0.903, 0.6924], ["O", 0.0028, 0.6752, 0.7992], ["O", 0.6776, 0.3448, 0.964], ["Si", 0.1996, 0.0899, 0.7742], ["O", 0.3481, 0.6735, 0.6523], ["Zr", 0.6259, 0.0056, 0.9309], ["O", 0.9958, 0.3092, 0.7367], ["O", 0.5136, 0.5075, 0.9649], ["O", 0.5422, 0.7474, 0.7707], ["Si", 0.6885, 0.3519, 0.928]]}, "definitions": "The barrier for holes is the channel's valence edge less the insulator's, and that for electrons is the insulator's conduction edge less the channel's. By our own rule, the glass's valence edge passes over one filled level for every 20 anions, which in oxides usually puts it 0.2 to 0.7 eV under the highest, and with nitrogen can put it further. Its conduction edge passes over up to as many empty levels that are spread over fewer than ten atoms.", "run_times": ["r²SCAN and HSE06 on the channel's crystal (8 atoms): 8 s on 16 vCPUs (Intel Xeon).", "melt, quench and vibrations of the glass with PET-MAD, 6 runs (105 atoms): 1,181 to 1,304 s each on 4 vCPUs (Intel Xeon).", "r²SCAN relaxation of the glass in the DFT code, 6 runs (105 atoms): 92 to 478 s each on 16 vCPUs (AMD EPYC, Intel Xeon).", "levels of the glass in the DFT code, once with HSE06 and twice with dielectric-dependent PBE0, 6 runs (105 atoms): 206 to 408 s each on 16 vCPUs (AMD EPYC, Intel Xeon).", "melt and quench of the insulator on the channel with PET-MAD, 10 runs (279 atoms): 1,068 to 6,969 s each on 16 vCPUs (AMD EPYC).", "r²SCAN relaxation of the stack in the DFT code, 10 runs (375 atoms): 215 to 533 s each on 16 vCPUs (AMD EPYC, Intel Xeon)."]}